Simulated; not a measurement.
{"formula": "Y6Ge2BiTe3", "space_group": "C2/m", "property": "Bader charges", "method": {"name": "r²SCAN+rVV10, with Bader's analysis of the density", "program": "our DFT code", "known_error": "In our tests on over 100 crystals, our DFT code's and VASP's mean charges of an element differed by 0.01 e in the median, and by about 0.3 e at most, in perchlorates, where our DFT code's match a calculation with all the electrons."}, "notes": ["A Bader charge is not an oxidation state: in a salt it's usually smaller, and in an alloy it also counts how the atoms share the space.", "Our own script averages the atoms' charges, and gives any maximum of the density on a bond between two like atoms of a non-metal or metalloid to those atoms.", "Electrons between the atoms, as in an electride, count as an atom's unless the density has a maximum there.", "The values leave out spin–orbit coupling."], "structure": {"cell": {"a": 18.842, "b": 4.284, "c": 8.674, "beta": 103.64}, "sites": [["Y", "4i", 0.1692, 0, 0.1112], ["Y", "4i", 0.1745, 0, 0.5676], ["Y", "4i", 0.4879, 0, 0.7454], ["Ge", "4i", 0.3319, 0, 0.6642], ["Bi", "2a", 0, 0, 0], ["Te", "2c", 0, 0, 0.5], ["Te", "4i", 0.3373, 0, 0.166]], "relaxed_in": "r²SCAN+rVV10", "starting_structure": "a calculated one from the Alexandria database"}, "values": {"mean_charges_e": {"Y": 1.72, "Ge": -2.16, "Bi": -1.71, "Te": -1.43}, "mean_basin_volumes_Å3": {"Y": 16.8, "Ge": 36.5, "Bi": 41.7, "Te": 41.5}}, "ground_state": {"method": "r²SCAN+rVV10", "program": "our DFT code", "energy_above_hull_meV_per_atom": 2, "magnetic_order": "none"}, "run_times": {"this_property": ["Our DFT code, r²SCAN+rVV10 single point with Bader charges (12 atoms, 288 k-points): 26 s on 16 vCPUs (AMD EPYC)."]}}